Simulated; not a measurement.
{"formula": "CsNaRuBr6", "space_group": "C2", "property": "effective masses", "method": {"name": "r²SCAN+rVV10 without spin–orbit coupling or phonons, as the bare bands' conductivity masses, averaged over each edge's carriers at 300 K", "program": "The DFT code and BoltzTraP2 26.3.1"}, "notes": ["A carrier's mass is the harmonic mean over directions.", "The distance to the next band is the least at one k-point, among the states within 0.1 eV of the edge.", "The moments are held in their order, which a real crystal may have lost at 300 K. Another order, even of nearly the same energy, can halve or double a heavy mass.", "Values are capped at 50 mₑ. A heavier mass is only rough, and the interpolation's noise can make it far too light.", "The remaining notes are on the crystal's structure and ground state.", "Without a U, the gap in r²SCAN+rVV10 of a compound with moments on an open d shell can be several times too narrow.", "r²SCAN+rVV10 can choose the wrong magnetic order, or give one to a crystal that really has none."], "caution": "Some of these results are doubtful; see the notes after them.", "values": {"electron_mass_mₑ": 30, "electron_masses_by_direction_mₑ": {"along a": 16, "along b": "over 50", "normal to the ab plane": "over 50"}, "electron_density_of_states_mass_mₑ": 14, "effective_density_of_conduction_states_at_300_K_per_cm3": 1.3e+21, "distance_to_the_next_conduction_band_of_its_spin_eV": 0.0, "hole_mass_mₑ": 10, "hole_masses_by_direction_mₑ": {"along a": 3.3, "normal to the ab plane": "over 50", "along b": "over 50"}, "hole_density_of_states_mass_mₑ": 11, "effective_density_of_valence_states_at_300_K_per_cm3": 8.6e+20, "distance_to_the_next_valence_band_of_its_spin_eV": 0.51}, "structure": {"cell": {"a": 7.403, "b": 11.529, "c": 7.768, "beta": 92.87}, "sites": [["Cs", "2a", 0, 0, 0], ["Na", "2b", 0, 0.693, 0.5], ["Ru", "2b", 0, 0.333, 0.5], ["Br", "4c", 0.1554, 0.488, 0.673], ["Br", "4c", 0.1672, 0.1856, 0.6787], ["Br", "4c", 0.2462, 0.3271, 0.2888]], "relaxed_in": "r²SCAN+rVV10", "starting_structure": "a calculated one from the Alexandria database"}, "ground_state": {"method": "r²SCAN+rVV10", "program": "dft", "energy_above_hull_meV_per_atom": 93, "magnetic_order": "antiferromagnetic"}, "notes_on_the_results": {"notes": ["Electrons: 15.9 mₑ along a, 53 along b and 55 normal to the ab plane, with a harmonic mean of 30.0. Their density-of-states mass, with all bands and valleys, is 13.7 mₑ. At the edge's own wavevector, the next band of its spin lies 0.04 eV higher. Among the states within 0.1 eV of the edge, that vertical distance falls to zero.", "Holes: 3.33 mₑ along a, 1500 normal to the ab plane and 2100 along b, with a harmonic mean of 9.96. Their density-of-states mass, with all bands and valleys, is 10.5 mₑ. At the edge's own wavevector, the next band of its spin lies 0.52 eV lower. Among the states within 0.1 eV of the edge, that vertical distance falls to about 0.51 eV.", "The gap of these bands, 0.51 eV, is well under HSE06's, 1.78, so their edges may be other states than the real ones, or have other shapes.", "The magnetic cell is twice as large as the crystal's primitive cell. That folds the bands, so the next band can be the same one, brought from another wavevector.", "The remaining notes are on the crystal's structure and ground state.", "The crystal's relaxation began in space group P312 with 9 atoms in the primitive cell, and didn't keep that symmetry.", "The ground state leaves out spin–orbit coupling, which is strong on Ru, and can change or remove the moments, and with them the order and any gap."], "on_the_method": {"known_error": "We have no test on magnets or on bands as narrow as its electrons' and holes', whose masses depend strongly on the functional, and whose real carriers often hop as small polarons."}}, "run_times": {"this_property": ["r²SCAN+rVV10 single point with band energies, 5 runs (18 atoms, 72 k-points, spin-polarised): from 36 s (bands at 1 k-point) to 4.8 min (bands at 320 k-points) on 16 vCPUs (Intel Xeon), summing to 13 min.", "BoltzTraP2, band interpolation and Boltzmann transport (18 atoms, 6 bands, 150 irreducible k-points): 2 s on 4 vCPUs (AMD EPYC).", "Together these used 3.6 vCPU-hours."]}}